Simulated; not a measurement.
{"formula": "Y2Mn12GaGe11", "space_group": "P6mm", "property": "electric field gradients and quadrupole couplings", "method": {"name": "r²SCAN", "program": "dft", "known_error": "In our tests on 74 crystals, none a known magnet or with a U, 83 quadrupole couplings lay typically 10% from the measured ones, but small ones can be far off, and in four salts with nearly degenerate d orbitals Fe's Mössbauer splittings were mostly 1.6 to 3 times too large."}, "notes": ["The gradients are for atoms at rest. Vzz is the tensor's principal value of largest size. A coupling is the size of eQVzz/h, for the isotope's tabulated quadrupole moment Q (Stone, IAEA, INDC(NDS)-0833, 2021). A site's number counts its element's sites in the structure's order.", "The gradients are those of the magnetic state, whose order, uneven filling of the orbitals or slight distortion can give a site a gradient or an asymmetry that the structure's symmetry forbids. Where it makes a site's atoms differ, the largest is given. An NQR line leaves out the hyperfine field of that order, which would split it.", "The remaining notes are on the crystal's structure and ground state.", "r²SCAN can give a metal moments that are too large, or that the real one lacks, and can choose the wrong order."], "values": {"sites": {"Y1": {"Vzz_1e21_V_per_m2": -0.74, "asymmetry": 0.0}, "Y2": {"Vzz_1e21_V_per_m2": -1.96, "asymmetry": 0.0}, "Mn1": {"Vzz_1e21_V_per_m2": 4.76, "asymmetry": 0.6, "isotope": "55Mn", "quadrupole_coupling_size_MHz": 38.0, "highest_NQR_line_MHz": 10.7}, "Mn2": {"Vzz_1e21_V_per_m2": -4.23, "asymmetry": 0.79, "isotope": "55Mn", "quadrupole_coupling_size_MHz": 33.7, "highest_NQR_line_MHz": 9.23}, "Mn3": {"Vzz_1e21_V_per_m2": -4.04, "asymmetry": 0.66, "isotope": "55Mn", "quadrupole_coupling_size_MHz": 32.2, "highest_NQR_line_MHz": 9.01}, "Mn4": {"Vzz_1e21_V_per_m2": -4.14, "asymmetry": 0.67, "isotope": "55Mn", "quadrupole_coupling_size_MHz": 33.1, "highest_NQR_line_MHz": 9.24}, "Ga": {"Vzz_1e21_V_per_m2": -3.16, "asymmetry": 0.0, "Vzz_axis": "along c (towards a neighbouring Ge)", "isotope": "69Ga", "quadrupole_coupling_size_MHz": 13.1, "highest_NQR_line_MHz": 6.54}, "Ge1": {"Vzz_1e21_V_per_m2": -10.7, "asymmetry": 0.0, "isotope": "73Ge", "quadrupole_coupling_size_MHz": 50.6, "highest_NQR_line_MHz": 8.43}, "Ge2": {"Vzz_1e21_V_per_m2": -5.68, "asymmetry": 0.0, "isotope": "73Ge", "quadrupole_coupling_size_MHz": 26.9, "highest_NQR_line_MHz": 4.49}, "Ge3": {"Vzz_1e21_V_per_m2": -4.97, "asymmetry": 0.0, "isotope": "73Ge", "quadrupole_coupling_size_MHz": 23.6, "highest_NQR_line_MHz": 3.93}, "Ge4": {"Vzz_1e21_V_per_m2": -17.5, "asymmetry": 0.0, "isotope": "73Ge", "quadrupole_coupling_size_MHz": 82.8, "highest_NQR_line_MHz": 13.8}, "Ge5": {"Vzz_1e21_V_per_m2": -8.78, "asymmetry": 0.0, "isotope": "73Ge", "quadrupole_coupling_size_MHz": 41.6, "highest_NQR_line_MHz": 6.93}, "Ge6": {"Vzz_1e21_V_per_m2": -17.0, "asymmetry": 0.0, "isotope": "73Ge", "quadrupole_coupling_size_MHz": 80.7, "highest_NQR_line_MHz": 13.4}, "Ge7": {"Vzz_1e21_V_per_m2": -9.15, "asymmetry": 0.0, "isotope": "73Ge", "quadrupole_coupling_size_MHz": 43.4, "highest_NQR_line_MHz": 7.23}}}, "structure": {"cell": {"a": 5.204, "c": 16.281}, "sites": [["Y", "1a", 0, 0, 0], ["Y", "1a", 0, 0, 0.4988], ["Mn", "3c", 0.5, 0, 0.1216], ["Mn", "3c", 0.5, 0, 0.3716], ["Mn", "3c", 0.5, 0, 0.6238], ["Mn", "3c", 0.5, 0, 0.8715], ["Ga", "1a", 0, 0, 0.1734], ["Ge", "1a", 0, 0, 0.3269], ["Ge", "1a", 0, 0, 0.671], ["Ge", "1a", 0, 0, 0.8264], ["Ge", "2b", "1/3", "2/3", 0.245], ["Ge", "2b", "1/3", "2/3", 0.498], ["Ge", "2b", "1/3", "2/3", 0.7478], ["Ge", "2b", "1/3", "2/3", 0.9969]], "relaxed_in": "r²SCAN", "starting_structure": "a guess, made by putting other elements into another crystal's structure, and relaxing or resizing it with learned potentials"}, "ground_state": {"method": "r²SCAN", "program": "dft", "energy_above_hull_meV_per_atom": 52, "magnetic_order": "ferrimagnetic"}, "notes_on_the_results": {"notes": ["By Löwdin's projections, Ga's p orbital along the axis of Vzz holds 0.81 electrons, and the two across it 0.81 each on average. These counts move charge from anions to cations, so they compare only between sites with like neighbours, and to about 0.03 electron. In our tests an imbalance of under 0.2 electron followed the gradient poorly.", "At Y1, Y2, Mn1, Mn2, Mn3, Mn4, Ge1, Ge2, Ge3, Ge4, Ge5, Ge6 and Ge7, a coarser mesh of k-points may change the gradient by up to a quarter, or by 0.04 × 10²¹ V/m² where it is small."]}, "run_times": {"this_property": ["r²SCAN single point with electric field gradients, 2 runs (26 atoms, spin-polarised): 1.8 min (192 k-points) and 2.4 min (400 k-points) on 16 vCPUs (Intel Xeon).", "r²SCAN single point (26 atoms, 400 k-points, spin-polarised): 4.5 min on 16 vCPUs (Intel Xeon).", "Together these used 2.3 vCPU-hours."]}}